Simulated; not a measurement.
{"formula": "Sr2RhPtN", "space_group": "P4/mmm", "property": "plasma frequency and Fermi velocity", "method": {"name": "r²SCAN", "program": "The DFT code and BoltzTraP2 26.3.1", "known_error": "In our tests on 28 metals, its plasma frequencies missed the measured ones by 13% in the median and were mostly too high, most of all in the magnets Fe and FeSn, at 1.7 and 2.6 times the measured."}, "notes": ["BoltzTraP2 interpolated the bands from 4059 irreducible k-points. The sums over the Fermi surface are at 300 K, without spin–orbit coupling. The plasma frequency is Drude's, unscreened. All electrons are taken to have one mean free path λ, which isn't calculated. Correlations that make electrons heavier are left out.", "These are the figures of the magnetic order that is given, and can change much with that order."], "caution": "The crystal's structure or ground state is in some doubt; see the notes after the results.", "structure": {"cell": {"a": 5.341, "c": 3.735}, "sites": [["Sr", "2e", 0, 0.5, 0.5], ["Rh", "1a", 0, 0, 0], ["Pt", "1c", 0.5, 0.5, 0], ["N", "1b", 0, 0, 0.5]], "relaxed_in": "r²SCAN", "starting_structure": "a calculated one from the Alexandria database"}, "values": {"plasma_frequency_eV": 2.4, "rms_fermi_velocity_1e5_m_per_s": 5.26, "resistivity_times_mean_free_path_1e-16_ohm_m2": 48.4, "lowest_plasma_frequency_eV": 1.54, "highest_plasma_frequency_eV": 3.54, "resistivity_times_mean_free_path_along_best_axis_1e-16_ohm_m2": 23.4, "resistivity_times_mean_free_path_along_worst_axis_1e-16_ohm_m2": 103}, "ground_state": {"method": "r²SCAN", "program": "dft", "energy_above_hull_meV_per_atom": 71, "magnetic_order": "antiferromagnetic", "kind_of_order_is_decided_in_this_method": false}, "notes_on_the_results": {"notes": ["The plasma frequency is 1.54 eV in the ab plane and 3.54 along c, with a root mean square of 2.40. On their own k-mesh, these sums have 0.17 states per eV and atom at the Fermi level.", "The resistivity times λ is 103 × 10⁻¹⁶ Ω m² in the ab plane and 23.4 along c, with a harmonic mean of 48.4.", "The remaining notes are on the crystal's structure and ground state.", "The magnetic order is undecided, since the lowest states are too close to rank with confidence. Only some starts reach its moments, and DFT often gives such a metal moments that the real one lacks, so this one's may not be real."]}, "run_times": {"this_property": ["r²SCAN single point with band energies, 18 runs (10 atoms, 400 k-points, spin-polarised): from 14 s (bands at 48 k-points) to 36 s (bands at 507 k-points) on 16 vCPUs (AMD EPYC), summing to 7.5 min.", "BoltzTraP2, band interpolation and Boltzmann transport, 5 runs (10 atoms, 12 bands): from 6 s (245 irreducible k-points) to 20 s (1,521 irreducible k-points) on 4 vCPUs (Intel Xeon), summing to 48 s.", "BoltzTraP2, band interpolation and Boltzmann transport (10 atoms, 12 bands, 4,059 irreducible k-points): 90 s on 32 vCPUs (AMD EPYC).", "Together these used 2.9 vCPU-hours."]}}